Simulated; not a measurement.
{"formula": "Y10NiZn3", "space_group": "P6_3/mmc", "property": "relaxed structure and formation energy", "method": {"name": "r²SCAN", "program": "dft", "known_error": "On alloys and other crystals with few anions or none in our tests, it missed measured formation enthalpies by 0.05 eV per atom and volumes by 1.5% on average. Its competing phases and elements may have used any of our builds. Put on one zero, their energies agreed within 0.13 meV per atom in nine of ten, but about one magnetic run in fifty ended in another state."}, "notes": ["A learned potential took the relaxation's first steps, and DFT finished it. No distortion of lower symmetry was looked for, except any that an order of spins or orbitals brings, so the crystal may be unstable against one.", "The hull is built from a list of measured and predicted phases of these elements, in the same method. Most of those were relaxed by a learned potential and then loosely by DFT, which in a few left the potential's cell as it was.", "In our tests the cohesive energies of 22 transition metals missed by 0.4 eV per atom on average, and a compound carries its elements' errors in proportion.", "The states at the Fermi level are averaged over about 0.1 eV.", "A label such as Y1 counts that element's sites, in the structure's order.", "The formation energy is relative to hcp Y (ferromagnetic in r²SCAN, unlike the real metal; the moments lower that metal by about 40 meV per Y atom), ferromagnetic fcc Ni and hcp Zn.", "Our list of phases has no other structure of this formula, so none was compared."], "structure": {"cell": {"a": 9.557, "c": 9.448}, "sites": [["Y", "2a", 0, 0, 0], ["Y", "6h", 0.5444, 0.0888, 0.25], ["Y", "12k", 0.2079, 0.4158, 0.0645], ["Ni", "2c", "1/3", "2/3", 0.25], ["Zn", "6h", 0.8834, 0.7668, 0.25]], "relaxed_in": "r²SCAN", "before_relaxation": {"source": "a guess, made by putting other elements into another crystal's structure, and relaxing or resizing it with learned potentials", "space_group": "P6_3/mmc", "cell": {"a": 9.477, "c": 9.562}, "sites": [["Y", "2a", 0, 0, 0], ["Y", "6h", 0.5445, 0.089, 0.25], ["Y", "12k", 0.2082, 0.4164, 0.0645], ["Ni", "2c", "1/3", "2/3", 0.25], ["Zn", "6h", 0.8841, 0.7682, 0.25]]}}, "values": {"formation_energy_eV_per_atom": -0.22, "energy_above_hull_meV_per_atom": 14, "cohesive_energy_eV_per_atom": 3.81, "band_gap_eV": 0.0, "states_at_fermi_level_per_eV_per_atom": 0.6, "unenhanced_sommerfeld_coefficient_mJ_per_K2_per_mol_of_atoms": 1.42, "density_g_per_cm3": 5.08, "volume_Å3_per_atom": 26.69, "magnetic_order": "none", "dimensions_of_bonding": 3, "is_polar": false, "nearest_neighbours_Å": {"Y–Ni": 2.72, "Y–Zn": 3.05}, "neighbours": {"Y1": "6 Zn at 3.05 Å and 6 Y at 3.50 Å [icosahedron]", "Y2": "2 Zn at 3.12 Å (172° apart), 1 Ni at 3.49 Å and 10 Y (6 at 3.51 and 4 at 3.61 Å)", "Y3": "1 Ni at 2.72 Å, 3 Zn (1 at 3.33 and 2 at 3.46 Å) and 10 Y at 3.50 to 3.65 Å", "Ni": "9 Y (6 at 2.72 and 3 at 3.49 Å)", "Zn": "10 Y at 3.05 to 3.46 Å and 2 Zn at 3.34 Å [icosahedron]"}, "lowest_mixture_of_other_formulas": [{"formula": "Y2Zn", "space_group": "Pnma", "share_of_atoms": 0.643, "formation_energy_eV_per_atom": -0.273, "structure_is_from": "OQMD"}, {"formula": "Y3Ni", "space_group": "Pnma", "share_of_atoms": 0.286, "formation_energy_eV_per_atom": -0.206, "structure_is_from": "the Materials Project"}, {"formula": "Y", "share_of_atoms": 0.071}], "energy_above_that_mixture_meV_per_atom": 14}, "notes_on_the_results": {"notes": ["The relaxed crystal is itself among the listed phases, one built by analogy with a form of Y₁₀NiCd₃.", "No lower state came from starting with parallel spins."]}, "run_times": {"relaxation_and_ground_state": ["The learned potential PET-OMat, first guess at the structure, which DFT may not use (28 atoms): 14 s on 4 vCPUs (Intel Xeon).", "r²SCAN single point (28 atoms, 3×3×3 k-mesh, spin-polarised): 1.7 min on 4 vCPUs (Intel Xeon).", "r²SCAN single point, 4 runs (28 atoms): from 12 s (80 k-points, light settings) to 22 s (80 k-points, spin-polarised, light settings) on 16 vCPUs, summing to 68 s.", "r²SCAN relaxation (28 atoms, 4×4×4 k-mesh, 5 steps): 30 s on 16 vCPUs (Intel Xeon).", "r²SCAN single point with band energies (28 atoms, 80 k-points, bands at 56 k-points): 28 s on 16 vCPUs (AMD EPYC).", "Together these used 41 vCPU-minutes."]}}